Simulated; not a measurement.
{"formula": "V2GeC", "space_group": "P6_3/mmc", "property": "the elastic constants, and the bulk, shear and Young's moduli", "method": {"name": "small strains, starting from the crystal as relaxed in BLYP", "program": "our DFT code", "run_in": "BLYP", "as_run": ["Our DFT code strained the relaxed crystal, in BLYP."], "in_general": "The cell is strained slightly along each independent direction, its atoms are relaxed, and the elastic constants are read from the stresses, in the ground state's own method and magnetic order. The moduli are Hill's means for a dense polycrystal at 0 K. They say how a perfect crystal gives at first, and nothing of when it yields or breaks. Our DFT code, VASP or ABINIT gives the forces and stresses, and our own scripts fit the constants to them. Outside our DFT code they also relax the atoms, and they correct VASP's stress for its cutoff."}, "notes": ["Our DFT code strained the relaxed crystal, in BLYP."], "structure": {"cell": {"a": 3.069, "c": 12.239}, "sites": [["V", "4f", "1/3", "2/3", 0.5869], ["Ge", "2c", "1/3", "2/3", 0.25], ["C", "2a", 0, 0, 0]], "relaxed_in": "BLYP", "starting_structure": "a calculated one from the Materials Project"}, "values": {"bulk_modulus_in_GPa": 157, "shear_modulus_in_GPa": 85, "Young's_modulus_in_GPa": 217}, "notes_on_the_results": {"notes": ["Elastic constants in GPa (atoms relaxed under strains of about 2%, x along a and y in the plane of a and b): C₁₁ = 253, C₁₂ = 104, C₁₃ = 115, C₃₃ = 237, C₄₄ = 114.", "A polycrystal, by Hill's mean: bulk modulus 157 GPa, shear modulus 85.2 GPa, Young's modulus 217 GPa, Poisson's ratio 0.27."]}, "run_times": {"this_calculation": ["Our DFT code, BLYP relaxation in a fixed cell for the elastic constants, 4 runs (8 atoms, 2,904 k-points): from 9 s (3 steps) to 82 s (5 steps) on 16 vCPUs (AMD EPYC), summing to 2.5 min."]}}